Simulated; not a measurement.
{"formula": "Sr4Ta2O9", "space_group": "P6_3/m", "property": "elastic stiffness", "method": {"name": "r²SCAN, from the stresses under strains of about 1% with the atoms relaxed, at 0 K", "program": "dft", "known_error": "In our tests of r²SCAN on semiconductors and insulators without moments, the bulk modulus was typically 6% from the measured one (167 crystals), and the shear modulus 4%, mostly too high (57)."}, "notes": ["The constants are the independent ones, in Voigt's notation, with x along a and y in the plane of a and b.", "The first three moduli are a polycrystal's, as Hill's means of Reuss's and Voigt's bounds, and they give the sound speeds and the Debye temperature. The hydrostatic bulk modulus is a single crystal's, in the limit of zero pressure. The minimum conductivity is Cahill's estimate of what vibrations alone would carry in the same solid fully disordered, at high temperature, and isn't the crystal's.", "An elastically stable crystal can still have unstable vibrations.", "The values leave out spin–orbit coupling.", "The remaining notes are on the crystal's structure and ground state.", "In a wide-gap oxide of Ti, V, Nb, Ta, Mo or W, the gap in r²SCAN is typically 0 to 15% below the measured edge of absorption, by our tests."], "values": {"bulk_modulus_GPa": 95.4, "shear_modulus_GPa": 44.4, "young_modulus_GPa": 115, "poisson_ratio": 0.3, "elastically_stable": true, "elastic_constants_GPa": {"C11": 182, "C12": 88.2, "C13": 59.0, "C33": 116, "C44": 42.8}, "density_g_per_cm3": 6.04, "hydrostatic_bulk_modulus_GPa": 91.7, "bulk_modulus_bounds_GPa": [91.7, 99.2], "shear_modulus_bounds_GPa": [44.0, 44.8], "universal_anisotropy_index": 0.17, "bulk_over_shear_modulus": 2.15, "young_moduli_along_x_y_z_GPa": [130, 130, 90.2], "linear_compressibilities_along_x_y_z_per_TPa": [2.33, 2.33, 6.25], "longitudinal_sound_speed_km_per_s": 5.06, "transverse_sound_speed_km_per_s": 2.71, "mean_sound_speed_km_per_s": 3.03, "debye_temperature_K": 360, "minimum_lattice_thermal_conductivity_W_per_m_K": 0.93}, "structure": {"cell": {"a": 5.885, "c": 15.69}, "sites": [["Sr", "2a", 0, 0, 0.25], ["Sr", "2b", 0, 0, 0], ["Sr", "4f", "1/3", "2/3", 0.1375], ["Ta", "4f", "1/3", "2/3", 0.6548], ["O", "6h", 0.4495, 0.04, 0.25], ["O", "12i", 0.0823, 0.3506, 0.6029]], "relaxed_in": "r²SCAN", "starting_structure": "a calculated one from the Alexandria database"}, "ground_state": {"method": "r²SCAN", "program": "dft", "energy_above_hull_meV_per_atom": 7, "magnetic_order": "none"}, "notes_on_the_results": {"notes": ["The remaining notes are on the crystal's structure and ground state.", "The crystal lies 7 meV per atom above another structure of this formula, one from Alexandria in space group P2_1/c."]}, "run_times": {"this_property": ["r²SCAN relaxation in a fixed cell for the elastic constants, 5 runs (30 atoms, 50 k-points): from 13 s (4 steps) to 41 s (5 steps) on 16 vCPUs, summing to 2.6 min."]}}